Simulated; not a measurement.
{"property": "core-level binding energies and their shifts (XPS)", "surface": "bare NiSi(010), in the setting Pnma, whose b is the shortest axis", "species": "ZnEt2 (diethylzinc), after a reaction on the surface. It is split into C2H5Zn (bonded to the surface's Ni and Si) and C2H5 (bonded to the surface's Si). Within the adsorbate 1 Zn–C bond opened.", "structure_from": "r²SCAN+rVV10 in our DFT code relaxed it, after a search with a learned potential. That search was for the whole adsorbate and met this product on the way, so other products may lie lower, and the barrier to it wasn't calculated. In that functional it lies at -2.96 eV from the clean slab and the free adsorbate.", "series": ["Core levels of the products of the adsorption of ZnEt2 on bare silicides and aluminides, changing the compound"], "slab": "The slab was cut from the bulk crystal, with 5 atomic layers. The lowest 2 are held at the bulk's places. Its pattern was then repeated in a wider cell. Here its cell has 80 Ni, 80 Si, Zn, 4 C and 10 H in all, on 2.26 nm², which makes 0.44 of the added species per nm². This five-layer slab takes a (1×2) distortion of up to 0.5 Å, which is calculated and not a measured one, and an adsorbate can change it. The clean face is metastable, as a rearranged form of a slab of 80 atoms lies about 0.1 eV lower in r²SCAN+rVV10.", "definition": "A binding energy is the energy that takes one electron out of that atom's core shell, with the other electrons relaxed and the nuclei held, as in the main line of an X-ray photoelectron spectrum (XPS). It counts from the Fermi level. For a shift from a gas, the clean face's work function is added. A shift is this line less the other, so that a positive one is a higher binding energy. Its initial-state part is the change in the depth of the shell's Kohn–Sham level without a hole, and its final-state part is the rest, which is negative where the hole is better screened. Satellites, multiplets and vibrations are left out.", "method": "Plane-wave PAW DFT in VASP 6.6.1, in r²SCAN, RPBE and PBEsol, all on that one structure, with a cutoff of 450 eV, real-space projectors, Gaussian smearing of 0.15 eV, a shifted 2×2 mesh, and the Coulomb kernel cut off across the vacuum. The PAW files are Ni, Si_GW, Zn, C and H. Each energy is the difference of two self-consistent total energies, with and without the hole (ΔSCF). The hole is spherical and has no spin, and the rest of the core is frozen. The runs have no spin. The electron goes to the Fermi level. Our own classical correction, for a charge and its mirror image with the calculated dipole, takes out the repulsion of the hole's periodic images. Charges are Bader's, from critic2, and count the hole's own. They're only a rough guide to a shift, since a hole makes its atom's basin swell, and the border between two atoms of one element moves easily. So a species' gain of Bader electrons overstates what the hole draws from the slab, most of all where its atom is bonded to the surface. A bond here is a distance within about 0.4 Å of the sum of two covalent radii.", "scale": "The calculation gives only differences, so each functional is made to match one measured line of each element, which no shift depends on: Zn 2p3/2 at 1021.8 eV from the Fermi level in zinc (as given by the X-Ray Data Booklet); C 1s at 290.84 eV in CH4 gas (as given by Wang and Chong, 2025); Ni 2p3/2 at 852.8 eV from the Fermi level in NiAl (as given by Hsu et al., 1988); Si 2p3/2 at 107.1 eV in SiH4 gas (our estimate from the 107.3 eV that Ozaki et al., 2016 give for Si 2p, which we take for the doublet's centre).", "known_errors": "Our lab check was on faces of metals, clean and with atoms or small molecules. r²SCAN missed 19 measured shifts of the substrate's own top atoms by 0.07 eV on average, or 20% of their mean size (RPBE by 0.06 eV and PBEsol by 0.06 eV), and by 0.1 at most, and had the right sign in 15 of the 15 of 0.2 eV or more. It missed 34 binding energies by 0.20 eV on average, or 0.05% (RPBE by 0.26 eV and PBEsol by 0.27 eV), and by 0.7 at most. In a change of those from one species or surface to another it missed by 0.29 eV, or 23% of the changes' mean size. That met our own marks. It had no case like this one, with such a species on this sort of substrate, so these values' errors may be larger. The scale of Zn and Ni is set in a metallic crystal, and carries over to other materials less well. On such scales r²SCAN's binding energies of gases were off from measurements by -0.1 to +0.1 eV for Sn, -1.2 to -0.3 eV for Ti, -1.1 to -0.3 eV for Cr, +0.3 to +0.4 eV for Fe and +0.2 to +0.9 eV for Co (at most 0.3%), and no other element was tested. A distance between such a line and another element's has that error too, and shifts between like compounds should be surer. On the molecules by which we chose the PAW files, r²SCAN's shifts differed on average from those of all-electron PySCF, whose whole core relaxes, by 0.14 eV for Zn (6%; 3 molecules; 0.29 eV in the final-state part alone), 0.05 eV for C (1%; 10 molecules; 0.03 eV in the final-state part alone), 0.08 eV for Ni (8%; 3 molecules; 0.23 eV in the final-state part alone) and 0.18 eV for Si (7%; 6 molecules; 0.11 eV in the final-state part alone). In tests on Al, Cu or Ru, a line moved by 0.02 eV on average and 0.07 at most with the holes twice as far apart, at the same coverage (6 holes, in PBEsol); by 0.01 eV on average and 0.02 at most with a finer k-mesh (6 holes, in PBEsol); by 0.04 eV on average and 0.14 at most with a cutoff of 600 eV and exact projectors (6 holes, in r²SCAN). At the top of a tall species the holes' distance moved one by 0.11 eV. No thicker slab of a metal was tested. No shift of a surface species from a free molecule was checked against measurements, and such a one also has the error of the face's vacuum level. The lines are for this coverage, and include the field of the species in the other cells. In three PBEsol tests outside metals, a quarter of the coverage moved a line by 0.14 to 0.37 eV, or 14 to 27% of the species' change to the vacuum level. A line also depends on its structure: bonds 0.02 Å shorter moved one molecule's Hf 4f by 0.22 eV.", "substrate": {"about": "Its own lines are of a hole in a supercell of 96 atoms of the bulk crystal, at the slab's calculated lattice. The scales' crystals have lattices of their own, so even a pure metal's line can differ a little from the one that sets its scale.", "binding_energy_eV": {"Ni 2p3/2": {"r²SCAN": 853.74, "RPBE": 853.68, "PBEsol": 853.66}, "Si 2p3/2": {"r²SCAN": 99.57, "RPBE": 99.68, "PBEsol": 99.77}}, "clean_face's_work_function_eV": {"r²SCAN": 4.72, "RPBE": 4.54, "PBEsol": 4.73}, "work_function_with_the_species_in_r²SCAN_eV": 4.5}, "lines": [{"line": "Zn 2p3/2", "atom": "Zn1", "which_is": "Zn in C2H5Zn, bonded to C, and to 2 Si and 2 Ni of the surface", "atoms_like_it_with_itself": 1, "bond_lengths_ang": {"C": [2.06], "surface Si": [2.37, 2.6], "surface Ni": [2.46, 2.81]}, "height_over_the_clean_face's_outermost_heavy_atom_ang": 1.1, "binding_energy_eV": {"r²SCAN": 1021.23, "RPBE": 1021.25, "PBEsol": 1021.27}, "shifts": [{"from": "free ZnEt2's Zn bonded to 2 C", "eV": {"r²SCAN": -2.47, "RPBE": -2.49, "PBEsol": -2.37}, "initial-state_part_in_r²SCAN_eV": 0.92, "final-state_part_in_r²SCAN_eV": -3.39}], "in_r²SCAN": {"bader_charge_without_and_with_the_hole_e": [0.45, 0.73], "species'_gain_of_bader_electrons_with_the_hole": 0.75, "correction_for_the_hole's_images_already_included_eV": 0.0}}, {"line": "C 1s", "atom": "C2", "which_is": "C in C2H5, bonded to 2 H and C, and to Si of the surface", "atoms_like_it_with_itself": 1, "bond_lengths_ang": {"H": [1.1, 1.1], "C": [1.53], "surface Si": [1.9]}, "height_over_the_clean_face's_outermost_heavy_atom_ang": 2.0, "binding_energy_eV": {"r²SCAN": 283.65, "RPBE": 283.71, "PBEsol": 283.75}, "shifts": [{"from": "free ZnEt2's C bonded to 2 H, C and Zn", "eV": {"r²SCAN": -1.09, "RPBE": -1.18, "PBEsol": -1.14}, "initial-state_part_in_r²SCAN_eV": 1.07, "final-state_part_in_r²SCAN_eV": -2.16}], "in_r²SCAN": {"bader_charge_without_and_with_the_hole_e": [-0.65, -1.36], "species'_gain_of_bader_electrons_with_the_hole": 0.41, "correction_for_the_hole's_images_already_included_eV": -0.01}}, {"line": "C 1s", "atom": "C3", "which_is": "C in C2H5Zn, bonded to 2 H, C and Zn, and to Ni of the surface", "atoms_like_it_with_itself": 1, "bond_lengths_ang": {"H": [1.1, 1.11], "C": [1.52], "Zn": [2.06], "surface Ni": [2.32]}, "height_over_the_clean_face's_outermost_heavy_atom_ang": 2.4, "binding_energy_eV": {"r²SCAN": 283.37, "RPBE": 283.48, "PBEsol": 283.57}, "shifts": [{"from": "free ZnEt2's C bonded to 2 H, C and Zn", "eV": {"r²SCAN": -1.36, "RPBE": -1.42, "PBEsol": -1.32}, "initial-state_part_in_r²SCAN_eV": 1.39, "final-state_part_in_r²SCAN_eV": -2.75}], "in_r²SCAN": {"bader_charge_without_and_with_the_hole_e": [-0.3, -1.15], "species'_gain_of_bader_electrons_with_the_hole": 0.62, "correction_for_the_hole's_images_already_included_eV": -0.01}}, {"line": "C 1s", "atom": "C4", "which_is": "C in C2H5, bonded to 3 H and C", "atoms_like_it_with_itself": 1, "bond_lengths_ang": {"H": [1.09, 1.09, 1.09], "C": [1.53]}, "height_over_the_clean_face's_outermost_heavy_atom_ang": 2.6, "binding_energy_eV": {"r²SCAN": 284.28, "RPBE": 284.32, "PBEsol": 284.28}, "shifts": [{"from": "free ZnEt2's C bonded to 3 H and C", "eV": {"r²SCAN": -1.37, "RPBE": -1.47, "PBEsol": -1.4}, "initial-state_part_in_r²SCAN_eV": 0.73, "final-state_part_in_r²SCAN_eV": -2.1}], "in_r²SCAN": {"bader_charge_without_and_with_the_hole_e": [-0.04, -1.1], "species'_gain_of_bader_electrons_with_the_hole": 0.34, "correction_for_the_hole's_images_already_included_eV": -0.03}}, {"line": "C 1s", "atom": "C5", "which_is": "C in C2H5Zn, bonded to 3 H and C", "atoms_like_it_with_itself": 1, "bond_lengths_ang": {"H": [1.09, 1.09, 1.1], "C": [1.52]}, "height_over_the_clean_face's_outermost_heavy_atom_ang": 3.2, "binding_energy_eV": {"r²SCAN": 284.2, "RPBE": 284.27, "PBEsol": 284.22}, "shifts": [{"from": "free ZnEt2's C bonded to 3 H and C", "eV": {"r²SCAN": -1.45, "RPBE": -1.52, "PBEsol": -1.46}, "initial-state_part_in_r²SCAN_eV": 0.64, "final-state_part_in_r²SCAN_eV": -2.09}], "in_r²SCAN": {"bader_charge_without_and_with_the_hole_e": [0.01, -1.08], "species'_gain_of_bader_electrons_with_the_hole": 0.45, "correction_for_the_hole's_images_already_included_eV": -0.04}}, {"line": "Ni 2p3/2", "atom": "Ni6", "which_is": "surface Ni bonded to 4 Si, and to C and Zn of the species", "atoms_like_it_with_itself": 1, "bond_lengths_ang": {"Si": [2.26, 2.27, 2.37, 2.38], "species C": [2.32], "species Zn": [2.46]}, "height_over_the_clean_face's_outermost_heavy_atom_ang": 0.2, "binding_energy_eV": {"r²SCAN": 852.92, "RPBE": 852.89, "PBEsol": 852.91}, "shifts": [{"from": "the substrate's own line", "eV": {"r²SCAN": -0.82, "RPBE": -0.78, "PBEsol": -0.76}, "initial-state_part_in_r²SCAN_eV": -0.77, "final-state_part_in_r²SCAN_eV": -0.05}], "in_r²SCAN": {"bader_charge_without_and_with_the_hole_e": [-0.33, 0.03], "correction_for_the_hole's_images_already_included_eV": 0.0}}, {"line": "Si 2p3/2", "atom": "Si7", "which_is": "surface Si bonded to 4 Ni and Si, and to Zn of the species", "atoms_like_it_with_itself": 2, "bond_lengths_ang": {"Ni": [2.26, 2.38, 2.5, 2.51], "Si": [2.51], "species Zn": [2.37]}, "height_over_the_clean_face's_outermost_heavy_atom_ang": 0.2, "binding_energy_eV": {"r²SCAN": 98.84, "RPBE": 98.97, "PBEsol": 99.13}, "shifts": [{"from": "the substrate's own line", "eV": {"r²SCAN": -0.73, "RPBE": -0.7, "PBEsol": -0.64}, "initial-state_part_in_r²SCAN_eV": -0.54, "final-state_part_in_r²SCAN_eV": -0.19}], "in_r²SCAN": {"bader_charge_without_and_with_the_hole_e": [0.12, -0.6], "range_of_the_like_atoms'_initial-state_shifts_from_this_one_eV": [0.0, 0.09], "correction_for_the_hole's_images_already_included_eV": 0.0}}, {"line": "Ni 2p3/2", "atom": "Ni8", "which_is": "surface Ni bonded to 6 Si, and to Zn of the species", "atoms_like_it_with_itself": 1, "bond_lengths_ang": {"Si": [2.31, 2.32, 2.36, 2.36, 2.46, 2.5], "species Zn": [2.81]}, "height_over_the_clean_face's_outermost_heavy_atom_ang": -1.4, "binding_energy_eV": {"r²SCAN": 853.44, "RPBE": 853.39, "PBEsol": 853.39}, "shifts": [{"from": "the substrate's own line", "eV": {"r²SCAN": -0.3, "RPBE": -0.28, "PBEsol": -0.28}, "initial-state_part_in_r²SCAN_eV": -0.24, "final-state_part_in_r²SCAN_eV": -0.06}], "in_r²SCAN": {"bader_charge_without_and_with_the_hole_e": [-0.48, -0.09], "correction_for_the_hole's_images_already_included_eV": 0.0}}, {"line": "Si 2p3/2", "atom": "Si9", "which_is": "surface Si bonded to 4 Ni and Si, and to C of the species", "atoms_like_it_with_itself": 1, "bond_lengths_ang": {"Ni": [2.28, 2.39, 2.44, 2.46], "Si": [2.5], "species C": [1.9]}, "height_over_the_clean_face's_outermost_heavy_atom_ang": 0.2, "binding_energy_eV": {"r²SCAN": 99.17, "RPBE": 99.27, "PBEsol": 99.38}, "shifts": [{"from": "the substrate's own line", "eV": {"r²SCAN": -0.4, "RPBE": -0.41, "PBEsol": -0.39}, "initial-state_part_in_r²SCAN_eV": -0.49, "final-state_part_in_r²SCAN_eV": 0.09}], "in_r²SCAN": {"bader_charge_without_and_with_the_hole_e": [0.95, -0.01], "correction_for_the_hole's_images_already_included_eV": 0.0}}], "agreement_of_the_functionals": {"shifts_whose_sign_they_agree_on": 9, "shifts_whose_sign_they_disagree_on": 0, "their_mean_span": "0.08 eV, or 7% of the shifts' mean size"}, "clean_face's_top_atoms'_binding_energies_in_r²SCAN_eV": ["Si bonded to 4 Ni and Si, 0.0 Å deep: 98.99", "Ni bonded to 4 Si, 0.0 Å deep: 852.90", "Si bonded to 5 Ni, 0.0 Å deep: 99.49", "Ni bonded to 5 Si, 0.1 Å deep: 852.82", "Ni bonded to 6 Si, 1.4 Å deep: 853.49", "Si bonded to 6 Ni and Si, 1.7 Å deep: 99.35", "Ni bonded to 6 Si, 2.0 Å deep: 853.55"], "structure": {"about": "In Å, with z along the outward normal. The atoms with lines are numbered, and the rest of the species and the slab's nearest atoms follow.", "cell_ang": [[15.057, 0.0, 0.0], [-1.294, 15.001, 0.0], [0.0, 0.0, 21.0]], "atoms": ["Zn1 0.00 0.00 0.00", "C2 -4.85 -3.04 0.83", "C3 0.71 -1.43 1.29", "C4 -6.04 -3.75 1.46", "C5 1.94 -0.93 2.04", "Ni6 0.84 -2.12 -0.92", "Si7 -1.72 1.35 -0.92", "Ni8 -1.13 -0.47 -2.53", "Si9 -5.09 -2.43 -0.96", "H -6.26 -4.69 0.94", "H -5.85 -3.99 2.51", "H -6.94 -3.13 1.41", "H -4.61 -2.13 1.40", "H -3.95 -3.66 0.85", "H 1.81 0.09 2.41", "H 2.18 -1.57 2.89", "H 2.82 -0.91 1.38", "H 0.84 -2.50 1.04", "H -0.18 -1.44 1.93", "Si 0.86 -3.41 -2.77", "Ni -1.66 3.60 -1.12", "Si -1.39 -2.41 -1.21", "Ni -5.04 -0.17 -1.21", "Si 1.18 -0.46 -2.57", "Si -1.33 0.96 -4.34", "Si -3.34 0.37 -2.56", "Ni -3.93 2.20 -1.23", "Si 2.99 -3.08 -1.21", "Ni -3.29 -1.95 -2.45", "Ni -7.34 -1.54 -1.26", "Si -1.85 -2.01 -4.31", "Ni -4.58 -4.23 -2.55", "Si -6.78 -3.38 -2.54", "Ni 0.14 1.76 -2.57", "Si 1.95 1.39 -1.03", "Ni 3.07 -0.76 -1.23", "Ni -0.43 -4.50 -1.27", "Ni 0.42 -1.81 -4.39", "Si -4.83 -6.15 -1.16", "Ni -8.48 -3.92 -1.17", "Si -3.00 3.49 -2.84", "Si -6.46 -0.25 -2.86", "Ni -2.63 -5.86 -1.14"]}, "run_times": ["the ground state of a slab in VASP, in PBEsol and then RPBE and then r²SCAN (175 atoms): 1,271 s on 32 vCPUs (Intel Xeon).", "a core hole of a slab in VASP, in PBEsol and then RPBE and then r²SCAN, 9 runs (175 atoms): 1,576 to 2,978 s each on 32 vCPUs (AMD EPYC)."]}